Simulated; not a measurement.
{"formula": "C4H8GeO8", "space_group": "P2_1/c", "property": "spin–orbit splittings at the band edges", "method": {"name": "r²SCAN with spin–orbit coupling", "program": "dft", "known_error": "In our tests on 11 semiconductors with no atom heavier than tellurium, r²SCAN's split-off energies were typically 5% under the measured ones (in Carrier and Wei, arXiv:cond-mat/0403409), while its gaps are usually too narrow, and its spin splittings have had only one test against measurement (Sakano et al., arXiv:1205.3005)."}, "notes": ["The bands, and so the gap, were made self-consistent with spin–orbit coupling, with no atom moved.", "The crystal has an inversion, which with time reversal keeps every level twofold, so no band's spins are split.", "Coordinates of k are in the reciprocal axes of the conventional cell.", "The remaining notes are on the crystal's structure and ground state.", "In a crystal of molecules, the gap in r²SCAN+rVV10 was typically 35 to 45% narrower than by G₀W₀ in our tests."], "structure": {"cell": {"a": 4.813, "b": 5.848, "c": 13.164, "beta": 104.38}, "sites": [["Ge", "2a", 0, 0, 0], ["H", "4e", 0.1205, 0.1959, 0.3764], ["H", "4e", 0.4013, 0.142, 0.2549], ["H", "4e", 0.397, 0.1231, 0.9099], ["H", "4e", 0.4691, 0.7163, 0.8423], ["C", "4e", 0.0879, 0.1704, 0.643], ["C", "4e", 0.3527, 0.1817, 0.1715], ["O", "4e", 0.0654, -0.0026, 0.6937], ["O", "4e", 0.1083, 0.7344, 0.939], ["O", "4e", 0.2271, 0.1925, 0.9303], ["O", "4e", 0.3167, 0.5214, 0.6113]], "relaxed_in": "r²SCAN+rVV10", "starting_structure": "a measured one from the Crystallography Open Database"}, "values": {"r²SCAN_gap_without_the_coupling_eV": 5.56, "r²SCAN_gap_with_the_coupling_eV": 5.56, "valence_top_at": "near k = (0, 0.38, 0)", "conduction_bottom_at": "near k = (0.04, 0, 0.17)", "valence_spin_splitting_meV": 0, "valence_spin_splitting_coefficient_α_eV_Å": 0, "conduction_spin_splitting_meV": 0, "conduction_spin_splitting_coefficient_α_eV_Å": 0}, "ground_state": {"method": "r²SCAN+rVV10", "program": "dft", "energy_above_hull_meV_per_atom": 114, "magnetic_order": "none"}, "notes_on_the_results": {"notes": ["Without the coupling, neither edge is a threefold level that lies clear of the other bands, so no split-off energy is given.", "The remaining notes are on the crystal's structure and ground state.", "Its volume ends 7% smaller than in the measured structure from which it began. The calculation leaves out thermal and zero-point expansion."]}, "run_times": {"this_property": ["r²SCAN single point (42 atoms, 30 k-points): 21 s on 4 vCPUs (Intel Xeon).", "r²SCAN single point (42 atoms, 112 k-points): 7 s on 16 vCPUs (AMD EPYC).", "r²SCAN single point with band energies, 2 runs (42 atoms, 30 k-points): 16 s (bands at 43 k-points) and 18 s (bands at 82 k-points) on 16 vCPUs (Intel Xeon).", "r²SCAN+SOC single point with band energies (42 atoms, 30 k-points, with a search for the band edges over many further k-points): 24 s on 16 vCPUs (Intel Xeon).", "Together these used 19 vCPU-minutes."]}}